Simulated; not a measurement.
{"material": "amorphous Ga₁₈Te₈₂", "family": "selector and phase-change alloys", "design": {"base": "Te", "second": "Ga", "second_percent": 18, "third": null, "third_percent": 0, "fourth": null, "fourth_percent": 0}, "nominal_atomic_percent": {"Ga": 18.0, "Te": 82.0}, "method": "One cell of this glass. A learned potential (a NEP) made a melt of about 100 atoms at 1400 K. The DFT code then cooled it on r²SCAN+rVV10's own forces, from 1200 to 300 K at 14 K/ps under 0.3 GPa, at Γ, with large-core PAW datasets, a cutoff of 300 eV, a smearing of 0.15 eV, steps of 12 fs and a loose convergence of the electrons. It then relaxed the atoms and the volume at 0 K, with its usual datasets. One cell's values scatter about the glass's. The load was chosen to bring six trial glasses near their measured densities when a learned potential cooled them. So fast a quench leaves more disorder than a real glass has, and the composition may really crystallise or unmix. The DFT code calculated the cells in r²SCAN+rVV10 at Γ, without spin. A cell counts as relaxed if no force is over 0.15 eV/Å. A learned potential proposes how the ions follow a strain or a field, and directions in which it slides are pinned. That can leave one cell's modulus a fifth too high. The moduli are Voigt's averages, an upper bound. Neighbours are counted within 0.4 Å of the sum of their covalent radii but not across four-membered rings, and their means are over the atoms. The mean bond length averages each kind of bond's median. The formation energy is from the elements' crystals, in the same build and at the same cutoff but on their own k-meshes, with no correction. The electrons' responses are plain r²SCAN's. ε∞ and the Born charges are by perturbation theory, on a shifted 2×2×2 mesh. The spectrum is the DFT code's, of independent electrons on a 2×2×2 mesh, with the empty bands raised by HSE06's shift. Tauc's line is fitted where α is 100,000 to 400,000 per cm. The index is at 1550 nm, from that spectrum alone. The index leaves out the defects' absorption, below the Tauc gap or under 0.25 eV in r²SCAN. From that cut up to the foot of the range of Tauc's fit, or to 0.2 eV above the cut if that is higher, ε₂ is capped by a curve of Tauc's form, (1 − cut/E)², which is scaled to meet the spectrum there, so that ε₂ falls to zero with no step. That shape is a choice. The cut, and the share of ε₂ that the cap keeps, are the whole glass's. A nearly gapless cell's index can be a fifth from the others'. The gap between a cell's HSE06 levels is left out where its gap at Γ in r²SCAN+rVV10 is under 0.25 eV, as such a cell may have a lower state with spin.", "check_against_measurements": "None of these values has been checked against measurements.", "atoms_in_the_cell": {"Ga": 18, "Te": 82}, "density_g_per_cm3": 5.51, "youngs_modulus_gpa": null, "mean_coordination": 2.64, "mean_bond_length_angstrom": 2.733, "formation_energy_ev_per_atom": -0.069, "refractive_index": 3.984, "tauc_gap_ev": 0.854, "bulk_modulus_gpa": null, "shear_modulus_gpa": null, "hse06_gap_between_levels_at_gamma_ev": null, "failures": ["It gave no response to a field. Its gap in r²SCAN is under 0.25 eV, at Γ or on a 2×2×2 mesh, which is too narrow for a response to a field."], "structure_relaxed_by_dft": {"cubic_cell_side_angstrom": 15.229, "positions_angstrom": {"Ga": [[2.401, 7.398, 12.647], [8.066, 10.405, 14.875], [8.667, 8.827, 2.833], [5.647, 9.529, 11.626], [1.235, 5.148, 2.447], [7.687, 4.807, 10.763], [14.144, 7.828, 11.026], [14.327, 6.852, 7.25], [2.033, 11.886, 1.113], [4.978, 13.783, 9.809], [0.638, 13.623, 6.614], [14.494, 9.164, 14.771], [2.972, 1.976, 2.984], [6.258, 13.487, 6.9], [6.726, 1.934, 8.025], [1.682, 5.679, 9.79], [0.642, 14.849, 14.071], [5.706, 6.159, 10.546]], "Te": [[5.844, 3.88, 6.482], [11.689, 5.155, 10.351], [0.017, 7.437, 3.037], [12.472, 0.096, 5.384], [0.787, 11.838, 8.577], [14.744, 11.715, 0.321], [13.461, 0.556, 14.647], [9.692, 4.838, 2.684], [11.374, 8.694, 5.647], [4.289, 1.922, 11.502], [2.764, 6.937, 5.88], [4.55, 11.741, 5.996], [13.263, 14.399, 10.512], [5.92, 6.358, 3.501], [5.025, 7.232, 12.896], [4.362, 8.537, 4.079], [0.831, 8.74, 6.593], [13.251, 7.437, 1.062], [10.763, 8.402, 14.078], [6.894, 4.548, 14.309], [9.849, 10.977, 6.568], [10.079, 14.05, 10.858], [7.1, 2.161, 10.663], [6.752, 0.484, 0.351], [8.958, 8.169, 9.202], [1.478, 8.303, 10.356], [11.172, 9.849, 2.926], [10.096, 12.428, 4.004], [10.889, 3.108, 0.763], [11.956, 3.922, 6.516], [4.678, 0.225, 7.81], [1.141, 1.445, 12.228], [1.394, 4.92, 12.403], [4.967, 0.558, 3.896], [11.115, 2.558, 11.204], [12.728, 1.503, 9.15], [0.897, 0.254, 2.871], [10.15, 14.175, 13.616], [9.179, 5.294, 12.852], [3.551, 11.072, 11.939], [8.41, 2.245, 14.281], [7.861, 10.715, 12.318], [13.175, 3.479, 2.455], [2.655, 13.42, 4.738], [3.522, 5.51, 1.151], [3.593, 11.516, 9.083], [3.996, 4.67, 9.335], [12.857, 14.83, 1.925], [13.141, 9.676, 12.6], [13.802, 12.941, 5.117], [8.13, 14.495, 5.346], [12.656, 8.092, 8.898], [9.282, 5.434, 8.647], [7.075, 12.407, 9.135], [6.74, 10.545, 3.369], [15.224, 3.601, 0.699], [7.188, 13.89, 13.479], [0.0, 4.634, 8.198], [10.681, 11.386, 10.288], [11.912, 12.274, 7.957], [8.185, 7.899, 0.413], [6.129, 8.438, 9.164], [13.932, 5.646, 12.527], [3.91, 10.309, 0.125], [8.368, 7.106, 4.767], [9.756, 3.112, 4.89], [14.773, 1.857, 5.019], [10.154, 14.34, 1.633], [6.605, 2.787, 4.021], [0.622, 0.85, 7.47], [6.422, 12.007, 0.954], [0.961, 14.501, 10.413], [0.183, 12.56, 12.884], [10.68, 10.974, 0.047], [9.082, 0.85, 7.409], [3.653, 2.849, 0.57], [2.599, 14.416, 0.585], [4.279, 14.38, 12.231], [13.136, 6.032, 4.992], [1.536, 11.159, 3.605], [2.014, 3.808, 4.598], [1.739, 8.316, 14.983]]}}, "notes_on_the_results": {"why_null": "Values of hse06_gap_between_levels_at_gamma_ev that aren't known to be sound are left out. Values of youngs_modulus_gpa, bulk_modulus_gpa and shear_modulus_gpa that aren't known to be sound are left out."}, "run_times": ["melt and quench on a learned NEP in LAMMPS, and an anneal on PET-MAD-S 1.6, of which only 4 hot melts are used here, 6 runs (100 atoms): 613 to 1,410 s each on 4 vCPUs (AMD EPYC, Intel Xeon).", "r²SCAN+rVV10 dynamics in the DFT code, for one of a quench's four stages, 16 runs (100 atoms): 187 to 234 s each on one H100.", "r²SCAN+rVV10 relaxation, 4 runs (100 atoms): 162 to 267 s each on 8 vCPUs (AMD EPYC, Intel Xeon).", "r²SCAN optical spectrum and HSE06 levels in the DFT code, 4 runs (100 atoms): 218 to 626 s each on 16 vCPUs (AMD EPYC, Intel Xeon).", "r²SCAN+rVV10 elastic constants in the DFT code, with the ions' moves proposed by the learned potential PET-MAD-S 1.6, 4 runs (100 atoms): 201 to 632 s each on 16 vCPUs (AMD EPYC, Intel Xeon).", "r²SCAN response to a field in the DFT code, 3 runs (100 atoms): 23 to 26 s each on one H100.", "r²SCAN+rVV10 force constants in the DFT code, along moves proposed by the learned potential PET-MAD-S 1.6, 3 runs (100 atoms): 170 to 253 s each on 16 vCPUs (AMD EPYC, Intel Xeon)."]}